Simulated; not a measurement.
{"formula": "LuGaO3", "space_group": "P6_3/mmc", "property": "refractive index and optical absorption", "method": {"name": "r²SCAN by independent particles, moved to HSE06's gap, without excitons, local fields, phonons or spin–orbit coupling", "program": "dft", "known_error": "In our tests on 54 crystals with direct gaps over 1.2 eV, it missed the refractive index measured below the gap by 3% on average, while Abbe numbers were about a quarter too high, and absorption near the edge was often only half the measured."}, "notes": ["r²SCAN puts lutetium's filled 4f level too high, so it may form the valence top here or mix into it, where a real crystal's doesn't.", "The remaining notes are on the crystal's structure and ground state.", "Another structure of this formula, one from the Materials Project in space group P6_3cm, lies 23 meV per atom below the crystal.", "The gap in r²SCAN is typically 20 to 30% too narrow, by our tests."], "caution": "Some of these results are doubtful; see the notes after them.", "structure": {"cell": {"a": 3.432, "c": 11.675}, "sites": [["Lu", "2a", 0, 0, 0], ["Ga", "2c", "1/3", "2/3", 0.25], ["O", "2b", 0, 0, 0.25], ["O", "4f", "1/3", "2/3", 0.087]], "relaxed_in": "r²SCAN", "starting_structure": "a calculated one from the Alexandria database"}, "values": {"refractive_index_at_long_wavelengths": 1.93, "electronic_permittivity": 3.71, "refractive_index_at_589_nm": 1.96, "refractive_index_at_589_nm_by_polarisation": {"across c": 1.97, "along c": 1.94}, "birefringence_at_long_wavelengths": 0.026, "birefringence_at_589_nm": 0.025, "abbe_number": 44, "onset_of_direct_absorption_at_1_per_μm_eV": 4.6, "onset_above_band_gap_eV": 0.36, "onset_of_direct_absorption_at_10_per_μm_eV": 5.94, "direct_absorption_at_589_nm_per_μm": 0, "efficiency_of_an_ideal_solar_cell_0.5_μm_thick_by_direct_absorption_percent": 0.0}, "ground_state": {"method": "r²SCAN", "program": "dft", "energy_above_hull_meV_per_atom": 36, "magnetic_order": "none"}, "notes_on_the_results": {"notes": ["Every transition is moved up by 1.20 eV, which makes the least direct gap 4.56 eV, as in HSE06. The band gap in HSE06 is 4.24 eV, and without phonons nothing is absorbed between the two.", "The transition across r²SCAN's least direct gap, at Γ, is allowed: its Kane energy 2|p|²/m is 2.04 eV, as a mean over polarisations (0.00 across c and 6.1 along c). Another strong transition lies only 0.04 eV higher, and isn't counted.", "The polarisations' onsets lie close together: their spread, from where one reaches 1 per μm to where all do, is 0.04 eV.", "Up to 12 eV, the mean ε₂, smoothed, has peaks of 5.3 at 8.3 eV and 4.5 at 10.6 eV.", "Spin–orbit coupling, which is left out, narrows the band gap by 0.07 eV, and may move the onsets by as much.", "The onsets share the error of HSE06's gap. In our tests on crystals other than halides to which it gave 4 to 6 eV, HSE06 missed 14 measured band gaps by 0.4 eV on average, nearly always too narrow, and 28 edges of absorption by as much, either way."]}, "run_times": {"this_property": ["HSE06 single point with band energies (10 atoms, 72 k-points, bands at 1 k-point): 14 s on 16 vCPUs (AMD EPYC).", "r²SCAN single point with independent-particle optics, 2 runs (10 atoms, 192 k-points): 12 s (1 k-point for the optics, 26 empty bands) and 2.9 min (38 empty bands) on 4 vCPUs (AMD EPYC).", "Together these used 16 vCPU-minutes."]}}